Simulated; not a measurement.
{"formula": "Ac3Al2VO9", "space_group": "P-3m1", "property": "band gap", "method": {"name": "HSE06, without phonons or spin–orbit coupling, but for the values that name the coupling", "program": "dft", "known_error": "In our tests on seven magnetic oxides of Ti or V, HSE06's gap was 0.9 to 2.2 eV wider than the measured one."}, "notes": ["Whether the gap is direct is judged in the zone of the magnetic cell, which is twice as large as the crystal's primitive cell and folds its bands.", "Excitations within a partly filled d shell can absorb light far below this gap.", "That is with the moments along c, and is only an estimate, since a magnet's band edges may be other states in the two methods.", "The remaining notes are on the crystal's structure and ground state.", "r²SCAN+U can choose the wrong magnetic order, or give one to a crystal that really has none."], "structure": {"cell": {"a": 5.503, "c": 6.787}, "sites": [["Al", "2d", "1/3", "2/3", 0.1623], ["Ac", "1a", 0, 0, 0], ["Ac", "2d", "1/3", "2/3", 0.6676], ["V", "1b", 0, 0, 0.5], ["O", "3e", 0.5, 0, 0], ["O", "6i", 0.1705, 0.8295, 0.3263]], "relaxed_in": "r²SCAN+U (U = 1 eV on V)", "starting_structure": "a calculated one from the Alexandria database"}, "values": {"band_gap_eV": 2.9, "gap_type": "indirect", "least_direct_gap_eV": 3.01, "band_gap_with_spin_orbit_eV": 2.9, "sizes_of_the_largest_moments_within_atomic_spheres_μB": {"V": 1.51}}, "ground_state": {"method": "r²SCAN+U", "program": "dft", "energy_above_hull_meV_per_atom": 3, "band_gap_eV": 1.38, "band_gap_with_spin_orbit_eV": 1.38, "magnetic_order": "antiferromagnetic"}, "notes_on_the_results": {"notes": ["Spin–orbit coupling doesn't change the gap in r²SCAN+U on this structure, and so is taken not to change HSE06's."]}, "run_times": {"this_property": ["HSE06 single point with band energies (30 atoms, 12 k-points, bands at 3 k-points, spin-polarised): 80 s on 32 vCPUs (Intel Xeon)."]}}